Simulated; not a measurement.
{"subject": "Segregation of Cl to the coincidence interface of Mo(110) with two sheets of graphene", "series": ["Guests at the coincidence interface of Mo(110) with two sheets of graphene, in which the guest changes", "Cl at the interfaces of Mo (bcc), in which the other material or the faces that meet changes"], "method": "Plane-wave PAW r²SCAN+rVV10, at a cutoff of 450 eV, with no spin–orbit coupling, zero-point energy or entropy. The periodic cell has 184 sites and one guest for every 1.12 nm² of the interface, 10.4 Å from its images. Its size is fixed, and its second interface, whose atoms are held, is 13.3 Å away across the Mo. The learned potential PET-MAD proposed forms at the interface from 152 starts. r²SCAN+rVV10 relaxed 8 of those forms, mostly the likeliest to be lowest. The perfect crystal, in a cell of 128 sites, was searched likewise. The starts had the guest both on sites and in holes, and an atom that it replaces goes to the perfect crystal. A guest beside a vacancy wasn't tried, and a large one may lie lower there. Nor was it tried on the sites of the C or inside that, where it may lie lower. Relaxations ran to 0.015 eV/Å, looser than the program's default, on 4 k-points with a Gaussian smearing of 0.25 eV. Each energy is a single point on 28 k-points, at a smearing of 0.15 eV, with a search for lower electronic states, extrapolated to no smearing. In those the program solves a few k-points and interpolates to the rest, which isn't its default, and the search's trials take a coarser mesh. The other cells' meshes are about as dense. The other methods are such single points on r²SCAN+rVV10's lowest structures, scaled to their own volume of Mo: rev-vdW-DF2 (390 eV, lengths × 1.0015) and RPBE+D4 (390 eV, lengths × 0.9959). Neighbours are an element's atoms up to 1.25 times as far as its nearest. A segregation energy is a form's energy less that of the guest's lowest form in the perfect crystal, so a negative one means that the interface binds it. Whether the guest would dissolve or precipitate isn't tested.", "known_errors": "In our tests on 6 cases at interfaces, twice the area moved the lowest segregation energy by 0.04 eV on average (8% of the mean size, and at most 0.11 eV), and the change in the work of separation by 0.07 eV on average (8% of the mean size, and at most 0.18 eV). Harder searches on other potentials found a form over 0.05 eV lower, in the bulk or at the interface, in none of 20 random cases, and on the faces in 4 of 20. None of those tests had a compound wire or SiO2. ", "lab_check": "Too few measurements could be compared to pass or fail our segregation energies at interfaces. Against the only one, a loosely measured enthalpy at Al's interface with Al₂O₃, r²SCAN bound the guest too weakly, by 57% of the measured size.", "clean_interface": {"method": "r²SCAN+rVV10", "surface_cells_of_wire_and_partner": [16, 22], "angle_between_their_shortest_lattice_vectors_deg": 6.2, "wire_strain_percent": 0, "partner_principal_strains_percent": [-0.1, -2.6], "wire_thickness_A": 13.3, "partner_thickness_A": 5.9, "wire_atoms_in_a_full_layer": 16, "wire_atoms_added_at_the_interface": 0, "wires_outer_layers": [{"atoms": 16, "spacing_from_the_partners_first_layer_A": 2.43}], "pairs_across_the_interface": {"Mo-C": {"shortest_A": 2.25, "within_2.76_A": {"pairs_per_nm2": 33.1, "mean_A": 2.51}}}, "work_of_separation_J_m2": 0.99, "work_of_parting_one_layer_within_the_wire_J_m2": 6.68, "found_by": "learned potentials' searches over translations and the number of the wire's atoms, with the lowest forms relaxed in r²SCAN+rVV10. The orientation and termination were chosen, and the interface was kept sharp."}, "doubts": ["Some of these results are doubtful; see the notes after them."], "in_the_perfect_crystal": [{"form": "in place of Mo", "r²SCAN+rVV10": {"site_without_the_guest": {"neighbours": "14 Mo at a mean 2.90 Å", "Voronoi_volume_A3": 15.5}, "guest_off_that_site_A": 0.44, "guest_to_neighbours_A": {"Mo": [2.49, 2.49, 2.49, 2.49, 2.79, 3.01, 3.01, 3.02, 3.02]}, "guest_Voronoi_volume_A3": 15.6, "largest_move_of_the_host_A": 0.09, "guest_Bader_charge_e": -0.8, "guest_Hirshfeld_moment_muB": 0.0}, "rev-vdW-DF2": {"guest_Hirshfeld_moment_muB": 0.0}, "RPBE+D4": {"guest_Hirshfeld_moment_muB": 0.0}}], "at_the_interface": [{"form": "in place of Mo, 0.8 Å from the plane (the roomiest site)", "such_places_per_nm2": 0.89, "note": "The boundary slid or rebuilt around the guest, so this energy belongs to the cell's coverage and not to a lone atom.", "r²SCAN+rVV10": {"site_without_the_guest": {"neighbours": "10 Mo at a mean 2.86 Å and 10 C at a mean 3.43 Å", "Voronoi_volume_A3": 16.6}, "guest_off_that_site_A": 0.99, "guest_to_neighbours_A": {"Mo": [2.45, 2.47, 2.5, 2.64], "C": [2.83, 2.84, 2.98, 3.01, 3.15, 3.18, 3.28, 3.35]}, "guest_Voronoi_volume_A3": 17.4, "largest_move_of_the_host_A": 0.75, "guest_Bader_charge_e": -0.71, "guest_Hirshfeld_moment_muB": 0.0, "segregation_energy_eV": -3.64}}, {"form": "in place of Mo, 0.8 Å from the plane", "such_places_per_nm2": 0.89, "r²SCAN+rVV10": {"site_without_the_guest": {"neighbours": "4 C at a mean 2.74 Å and 10 Mo at a mean 2.88 Å", "Voronoi_volume_A3": 15.4}, "guest_off_that_site_A": 0.99, "guest_to_neighbours_A": {"Mo": [2.44, 2.48, 2.49, 2.61], "C": [2.86, 2.88, 2.95, 2.98, 3.07, 3.1, 3.36, 3.45]}, "guest_Voronoi_volume_A3": 17.2, "largest_move_of_the_host_A": 0.47, "guest_Bader_charge_e": -0.72, "guest_Hirshfeld_moment_muB": 0.0, "segregation_energy_eV": -3.56}, "rev-vdW-DF2": {"guest_Hirshfeld_moment_muB": 0.0}, "RPBE+D4": {"guest_Hirshfeld_moment_muB": 0.0}}, {"form": "in place of Mo, 0.9 Å from the plane", "such_places_per_nm2": 0.89, "r²SCAN+rVV10": {"site_without_the_guest": {"neighbours": "10 Mo at a mean 2.86 Å and 9 C at a mean 3.31 Å", "Voronoi_volume_A3": 16.4}, "guest_off_that_site_A": 0.81, "guest_to_neighbours_A": {"Mo": [2.43, 2.52, 2.54, 2.59], "C": [2.8, 2.85, 3.03, 3.09, 3.17, 3.18, 3.22, 3.3]}, "guest_Voronoi_volume_A3": 17.2, "largest_move_of_the_host_A": 0.26, "guest_Bader_charge_e": -0.72, "guest_Hirshfeld_moment_muB": 0.0, "segregation_energy_eV": -3.46}}, {"form": "in place of Mo, 0.9 Å from the plane", "such_places_per_nm2": 0.89, "r²SCAN+rVV10": {"site_without_the_guest": {"neighbours": "4 C at a mean 2.70 Å and 10 Mo at a mean 2.89 Å", "Voronoi_volume_A3": 15.1}, "guest_off_that_site_A": 0.92, "guest_to_neighbours_A": {"Mo": [2.45, 2.46, 2.5, 2.56], "C": [2.77, 2.84, 2.96, 3.11, 3.19, 3.2, 3.27, 3.29]}, "guest_Voronoi_volume_A3": 17.0, "largest_move_of_the_host_A": 0.53, "guest_Bader_charge_e": -0.72, "guest_Hirshfeld_moment_muB": 0.0, "segregation_energy_eV": -3.44}}, {"form": "in place of Mo, 0.9 Å from the plane", "such_places_per_nm2": 0.89, "r²SCAN+rVV10": {"site_without_the_guest": {"neighbours": "4 C at a mean 2.77 Å and 10 Mo at a mean 2.88 Å", "Voronoi_volume_A3": 15.4}, "guest_off_that_site_A": 0.9, "guest_to_neighbours_A": {"Mo": [2.42, 2.5, 2.52, 2.53], "C": [2.87, 2.9, 2.94, 2.98, 2.98, 3.07, 3.44, 3.52, 3.59]}, "guest_Voronoi_volume_A3": 16.9, "largest_move_of_the_host_A": 0.4, "guest_Bader_charge_e": -0.72, "guest_Hirshfeld_moment_muB": 0.0, "segregation_energy_eV": -3.34}}, {"form": "in place of Mo, 0.9 Å from the plane", "such_places_per_nm2": 0.89, "r²SCAN+rVV10": {"site_without_the_guest": {"neighbours": "5 C at a mean 2.86 Å and 10 Mo at a mean 2.89 Å", "Voronoi_volume_A3": 15.6}, "guest_off_that_site_A": 0.87, "guest_to_neighbours_A": {"Mo": [2.43, 2.52, 2.53, 2.55], "C": [2.77, 2.9, 2.93, 3.12, 3.12, 3.18, 3.2, 3.42]}, "guest_Voronoi_volume_A3": 17.0, "largest_move_of_the_host_A": 0.44, "guest_Bader_charge_e": -0.72, "guest_Hirshfeld_moment_muB": 0.0, "segregation_energy_eV": -3.29}}, {"form": "in place of Mo, 1.3 Å from the plane (the tightest site)", "such_places_per_nm2": 0.89, "r²SCAN+rVV10": {"site_without_the_guest": {"neighbours": "3 C at a mean 2.43 Å and 10 Mo at a mean 2.87 Å", "Voronoi_volume_A3": 14.2}, "guest_to_neighbours_A": {"Mo": [2.39, 2.49, 2.54, 2.55, 2.84, 2.91], "C": [2.71, 2.74, 3.04, 3.11, 3.25, 3.27]}, "guest_Voronoi_volume_A3": 14.7, "largest_move_of_the_host_A": 0.23, "guest_Bader_charge_e": -0.79, "guest_Hirshfeld_moment_muB": 0.0, "segregation_energy_eV": -2.2}}], "lowest_form": {"segregation_energy_eV": {"r²SCAN+rVV10": -3.56, "rev-vdW-DF2": -3.11, "RPBE+D4": -3.31}, "agreement": "The methods agree on the sign. In r²SCAN+rVV10, rev-vdW-DF2 and RPBE+D4 the interface binds the guest. They span 0.45 eV, or 13% of the largest."}, "cohesion": {"method": "The cell is parted between its two materials by 13 Å of vacuum, with a dipole correction, and relaxed. The change in the work of separation is the guest's energy on the faces less that in its lowest form at the interface (Rice and Wang's measure), so a positive one strengthens it and a negative one embrittles it. This is ideal brittle parting, with no plasticity, and it matters only as far as the guest gathers there. r²SCAN+rVV10 relaxed 11 of the potential's forms on the faces. The two materials stay joined at the cell's second interface.", "lab_check": "This sort missed its lab check, of the sign of a guest's effect on adhesion. With the guest in the lowest form that counted on either face, r²SCAN (in some cases r²SCAN+rVV10) had the right sign in 12 of 13 cases where it lowers a measured adhesion, and in 6 of 11 where it raises one (3 of 11 before we found values on oxides' faces unsound, and stopped counting them). With the guest kept on the wire's face those were 9 of 13 and 9 of 11. Most of the measurements are loose, and a bare face can be far more reactive than a real one.", "doubts": ["Some of these results are doubtful; see the notes after them."], "with_the_guest_on_the_face_of_the_wire": {"form": "added, 1.9 Å beyond the outermost plane of the face of Mo", "r²SCAN+rVV10": {"guest_to_neighbours_A": {"Mo": [2.49, 2.56, 2.58]}, "largest_move_of_the_host_A": 0.13, "guest_Bader_charge_e": -0.65, "guest_Hirshfeld_moment_muB": 0.0, "change_in_work_function_eV": -0.05, "segregation_energy_eV": -6.33}, "rev-vdW-DF2": {"guest_Hirshfeld_moment_muB": 0.0}, "RPBE+D4": {"guest_Hirshfeld_moment_muB": 0.0}, "change_in_work_of_separation_eV_per_guest": {"r²SCAN+rVV10": -2.76, "rev-vdW-DF2": -2.56, "RPBE+D4": -2.53}, "at_this_coverage": {"r²SCAN+rVV10": {"J_m2": -0.4, "percent_of_the_clean_work": -40.0}}, "agreement": "The methods agree on the sign. In r²SCAN+rVV10, rev-vdW-DF2 and RPBE+D4 it lowers the work of separation of the interface. They span 0.23 eV, or 8% of the largest."}, "with_the_guest_on_the_face_of_the_other_material": {"form": "added, 2.4 Å beyond the outermost plane of the face of C", "r²SCAN+rVV10": {"guest_to_neighbours_A": {"C": [3.01, 3.14, 3.35, 3.36, 3.54, 3.59, 3.69, 3.74, 3.76]}, "largest_move_of_the_host_A": 0.12, "guest_Bader_charge_e": -0.56, "guest_Hirshfeld_moment_muB": 0.35, "change_in_work_function_eV": 2.21, "segregation_energy_eV": -2.97}, "rev-vdW-DF2": {"guest_Hirshfeld_moment_muB": 0.37}, "RPBE+D4": {"guest_Hirshfeld_moment_muB": 0.36}, "change_in_work_of_separation_eV_per_guest": {"r²SCAN+rVV10": 0.59, "rev-vdW-DF2": 0.54, "RPBE+D4": 0.61}, "at_this_coverage": {"r²SCAN+rVV10": {"J_m2": 0.08, "percent_of_the_clean_work": 8.5}}, "agreement": "The methods agree on the sign. In r²SCAN+rVV10, rev-vdW-DF2 and RPBE+D4 it raises the work of this parting, which isn't the easiest. They span 0.07 eV, or 11% of the largest."}, "notes_on_the_results": {"doubts": ["The host's moves on the faces count from a stored cell, which moves by up to 0.4 Å with no guest.", "In RPBE+D4, on the faces, the program questioned a state or an energy (dispersion_reference_change)."]}}, "structure": {"about": "The lowest form at the interface, relaxed in r²SCAN+rVV10, in Å, from the guest outwards. The interface is normal to z.", "cell": [[1.815, 10.267, 0.0], [-9.982, 5.133, 0.0], [1.536, -0.864, 19.158]], "atoms": "Cl 0.00 0.00 0.00; Mo -2.26 0.76 -0.49; Mo 1.51 -1.91 -0.50; Mo -1.38 -2.04 -0.37; Mo -0.36 -0.55 -2.53; C -0.81 -0.31 2.72; C -0.40 1.03 2.66; C 0.97 1.33 2.45; C 0.18 -1.31 2.66; C 1.94 0.32 2.35; C 1.55 -1.01 2.48; Mo -0.45 3.29 -0.37; C -2.18 -0.61 2.49; Mo 3.29 0.71 -0.44; C -1.37 2.02 2.44; Mo -1.28 2.03 -2.57; Mo 2.36 -0.55 -2.60; Mo 1.44 2.00 -2.57; C -0.22 -2.64 2.45; C 1.35 2.63 2.11; C 3.27 0.61 1.91; C -2.55 -1.92 2.14; C 2.50 -2.01 2.16; C -3.14 0.39 2.31; C -1.57 -2.91 2.15; C -2.74 1.72 2.31; Mo 2.37 3.22 -0.44; C -0.97 3.33 2.08; Mo -3.07 -0.54 -2.58; Mo 0.55 -3.13 -2.57; C 0.39 3.64 1.99; C 0.74 -3.64 2.27; Mo -3.99 -1.85 -0.43; C 2.70 2.95 1.90; C 2.11 -3.34 2.12; C 3.67 1.94 1.74; Mo -0.40 -4.48 -0.35; Mo -3.11 3.30 -0.38; Mo 4.15 -1.81 -0.43; Mo -2.16 -3.14 -2.58; C 4.27 -0.39 1.76; C 3.88 -1.72 1.91; Mo 0.55 0.72 -4.78; C -3.92 -2.23 1.85; C -4.51 0.09 1.97; Mo -4.89 0.75 -0.43; Mo 2.36 -4.36 -0.42; C -3.70 2.71 1.99; C -1.97 -4.24 1.88; C -1.93 4.34 1.86; Mo -4.02 2.02 -2.60; Mo 3.28 -3.14 -2.61; Mo 0.54 4.56 -2.55; Mo -1.26 -1.83 -4.78; Mo 4.16 2.01 -2.63; Mo -2.17 0.72 -4.80; Mo 1.45 -1.85 -4.80; C 0.34 -4.95 2.01; C -4.91 -1.24 1.80; C 0.80 5.00 1.93; C -3.31 4.04 1.89; C 3.08 -4.34 1.84; C 0.08 -0.03 5.63; C 0.48 1.30 5.53; Mo -2.20 4.58 -2.60; C 1.07 -1.04 5.52; Mo 5.08 -0.56 -2.62; C 5.08 2.24 1.65; C -1.32 -0.32 5.64; Mo -0.36 3.29 -4.80; Mo 3.26 0.72 -4.82; C 4.89 -2.71 1.87; C 1.87 1.61 5.41; Mo -1.30 5.81 -0.45; C -2.31 0.68 5.53; C 2.45 -0.72 5.47; C 2.85 0.62 5.29; C -1.72 -1.66 5.57; C -0.52 2.30 5.60; C 0.67 -2.36 5.56; C -1.53 5.69 1.80; C -1.92 2.01 5.53; Mo 2.35 3.28 -4.79; C -0.72 -2.66 5.65; C 4.48 -4.06 1.88; C 1.29 -5.98 1.84; Mo 1.44 -5.68 -2.59; C 2.26 2.95 5.26; Mo -3.99 -1.84 -4.81; C 2.68 -5.68 1.74; C 4.19 0.92 4.92; Mo -0.36 -4.41 -4.80; C 1.64 -3.38 5.37; C 3.42 -1.73 5.35; Mo -3.08 3.29 -4.81; C -0.12 3.64 5.50; C -3.11 -1.97 5.50; Mo 4.16 -1.84 -4.82; C -3.70 0.37 5.52; C -2.89 3.02 5.33; C 1.28 3.94 5.43; C -4.10 -0.98 5.37; C 3.01 -3.07 5.34; C -4.31 5.04 1.74; Mo -4.90 0.73 -4.82; C 3.62 3.24 4.92; C -1.12 -4.00 5.54; Mo 2.35 -4.41 -4.81; C 4.58 2.24 4.76; Mo -0.35 -0.56 -7.01; C 5.16 -0.09 4.91; C 1.25 -4.70 5.28; C 4.77 -1.40 5.18; C -3.51 -3.31 5.33; Mo -4.06 5.92 -0.48; C -1.11 4.64 5.42; C -2.49 4.34 5.22; C -4.66 1.38 5.37; C -4.25 2.72 5.30; C -2.51 6.69 1.67; C -2.52 -4.29 5.46; C -0.13 -4.99 5.46; Mo -1.25 2.00 -7.02; Mo 2.36 -0.56 -7.04; Mo 1.46 2.01 -7.03; Mo 4.18 -5.67 -2.61; Mo 3.26 -6.91 -0.48; C -3.91 6.37 1.74; Mo -3.08 -0.56 -7.01; Mo -1.26 5.86 -4.81; Mo 0.55 -3.13 -7.03; C 3.97 -4.09 5.25; C 3.67 -6.69 1.73; C 2.20 -5.70 4.98; Mo 0.28 1.16 7.79; Mo -2.17 -3.13 -7.02; Mo 1.16 -1.39 7.78; C -3.45 5.34 4.94; Mo -1.53 -1.45 7.81; C 3.58 -5.40 4.98; Mo -3.08 7.15 -2.62; Mo -2.42 1.11 7.78; Mo -3.99 2.01 -7.02; Mo 3.01 1.12 7.70; Mo 3.27 -3.12 -7.04; Mo 0.56 4.57 -7.02; Mo 4.17 2.01 -7.03; Mo -4.00 5.86 -4.82; Mo -0.63 3.72 7.78; Mo -2.17 4.57 -7.02; Mo 3.90 -1.41 7.69; Mo -0.63 -4.01 7.79; Mo 2.12 3.69 7.72; C -3.05 6.67 4.96; Mo 2.09 -3.96 7.71; Mo -4.27 -1.40 7.72; Mo 3.26 -6.97 -4.81; Mo -5.81 -0.56 -7.03; Mo 1.46 -5.69 -7.04; Mo -3.36 3.69 7.70; Mo 0.58 0.73 -9.25; C 4.54 -6.41 5.01; Mo -1.25 -1.84 -9.21; Mo -2.16 0.72 -9.20; Mo 1.46 -1.84 -9.28; Mo -4.90 4.58 -7.04; Mo 5.73 1.15 7.78; Mo -0.33 3.30 -9.24; Mo 3.29 0.73 -9.28; Mo 4.83 -4.00 7.70; C 4.15 -7.73 4.80; Mo -1.57 6.30 7.74; Mo 2.37 3.31 -9.27; Mo -4.01 -1.85 -9.23; Mo -0.36 -4.40 -9.25; Mo -3.07 3.29 -9.22; Mo 4.18 -1.84 -9.28; Mo -3.08 7.14 -7.02; Mo -4.91 0.72 -9.24; Mo 2.35 -4.41 -9.27; Mo 3.01 -6.55 7.77; Mo -1.26 5.85 -9.23; Mo -3.98 5.85 -9.25; Mo 3.27 -6.99 -9.26"}, "notes_on_the_results": {"doubts": ["A form at the interface that relaxed about 0.1 eV lower isn't counted, since in it the host slid or rebuilt.", "In RPBE+D4, at the interface, the program questioned a state or an energy (dispersion_reference_change)."]}, "run_times": ["r²SCAN+rVV10 stresses of the perfect crystal, for its lattice, in the DFT code (1 atoms): 11 s on 16 vCPUs (AMD EPYC).", "relaxations with the learned potential PET-MAD, which propose the guest's sites, 3 runs (128 to 184 atoms): 146 to 1,315 s each on 16 vCPUs (AMD EPYC).", "r²SCAN+rVV10 relaxation, 10 runs (128 to 185 atoms): 210 to 2,905 s each on 8 vCPUs (AMD EPYC, Intel Xeon).", "r²SCAN+rVV10 single point, with a search for lower electronic states, in the DFT code (128 atoms): 28 s on one H200.", "r²SCAN+rVV10 single point, with a search for lower electronic states, in the DFT code, 8 runs (128 to 184 atoms): 666 to 1,552 s each on 16 vCPUs (AMD EPYC, Intel Xeon).", "rev-vdW-DF2 stresses of the perfect crystal, for its lattice, in the DFT code (1 atoms): 12 s on 16 vCPUs (AMD EPYC).", "rev-vdW-DF2 single point, with a search for lower electronic states, in the DFT code, 2 runs (128 atoms): 175 to 234 s each on 16 vCPUs (AMD EPYC, Intel Xeon).", "RPBE+D4 stresses of the perfect crystal, for its lattice, in the DFT code (1 atoms): 9 s on 16 vCPUs (AMD EPYC).", "RPBE+D4 single point, with a search for lower electronic states, in the DFT code, 2 runs (128 atoms): 222 to 310 s each on 16 vCPUs (AMD EPYC, Intel Xeon).", "r²SCAN+rVV10 single point, with a search for lower electronic states, in the DFT code, 5 runs (184 to 185 atoms): 36 to 95 s each on one H100.", "r²SCAN+rVV10 relaxation, 20 runs (184 to 185 atoms): 15 to 65 s each on one H100.", "rev-vdW-DF2 single point, with a search for lower electronic states, in the DFT code, 6 runs (184 to 185 atoms): 27 to 41 s each on one H100.", "RPBE+D4 single point, with a search for lower electronic states, in the DFT code, 6 runs (184 to 185 atoms): 21 to 34 s each on one H100."]}